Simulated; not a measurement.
{"film": "amorphous InGaZnO₄ (cooled at 3 K/ps)", "defect": "one added H", "series": "Added H atoms in amorphous InGaZnO₄ (cooled at 3 K/ps), from site to site", "method": "Plane-wave PAW DFT in our DFT code, at the one k-point (¼, ¼, ¼) and at the film's own fixed lattice. r²SCAN found the structures, with the middle of a smooth cutoff at 330 eV in the searches and then at 540 eV. HSE06, DD-PBE0 and HISS are single points at those structures, at 510 eV. DD-PBE0 has 1/ε∞ = 0.275 of exact exchange, by the film's calculated ε∞, and HISS is a double range-separated hybrid. An even number of electrons was relaxed without spin, and then tested for a lower magnetic state in r²SCAN, but in the hybrids only at saddles with a narrow gap. \"HSE06, relaxed\" is no single point, but has each structure converged again in HSE06. At each charge DFT relaxed starting structures about the site, and for a full shell that stayed there a learned potential proposed more. The lowest form at the site was taken, which needn't be the lowest in the cell. Where hops were searched, it then settled, step by step, into any lower minimum that it reaches with its electrons kept, either over less than 0.2 eV or, if that minimum is no hop away, by a way no higher than its lowest hop. Values are for the settled form unless they say otherwise. H was searched throughout one sphere, of radius 3.5 Å about an O, so its forms lie at different places. At +1 it's a hydroxyl. At −1 it was searched as H⁻ on metal, and separately as a hydroxyl beside two electrons that metals trap within 4.2 Å of the H, and a level takes the lower of those in each method unless it says otherwise. That second search mostly began by drawing two metals together as the O between them made way. It had no learned potential, hops or settling, so how fast its form arises is unknown, and charge 0 wasn't started from it. A formation energy has the Fermi level at the conduction edge, counts O from ½O₂ and H from ½H₂ at rest, and has Kumagai and Oba's correction for a charge's images. A level (q/q′) is the Fermi level at which those charges tie. Levels are counted from the same method's conduction edge in the perfect cell, with its atoms at rest, so a negative one is in the gap and a positive one in the band. That edge is at Γ, from a 2×2×2 mesh. Electrons that spread over more than a quarter of the atoms are the band's, and give no value. Atoms' shares and charges, lengths and harmonic wavenumbers are r²SCAN's. A free energy adds the ideal gas and three modes for each atom that comes or goes, and no other change in the film's vibrations or edges. To see whether the glass itself had relaxed, each full shell's form was undone, with any missing O put back in the best of up to 25 holes. A form one hop away wasn't, and may include such a gain. It's the end of one of the lowest few hops, and others may end lower. In, Ga and Zn count as bonded to O within 2.65, 2.35 and 2.5 Å, and to H within 2.45, 2.2 and 2.25. A bond to O is broken or made if it passes that by 0.15 Å on both sides. Coordinates are in Å from the O, the vacant site, the H or the middle of two H.", "film's_making": "The film is modelled by 8 cubic, periodic and stoichiometric cells of 168 atoms, with no surface and no hydrogen of their own. A learned potential cooled each from a melt, at 3 K/ps from 1,900 to 700 K, at no pressure. r²SCAN relaxed the cells to zero pressure, though a cube keeps a shear stress of about 1 GPa, and aged them: it put a vacancy (neutral, and +2) or a proton at each O, or a hydride beside each metal atom, relaxed, undid that and relaxed again, and kept any form that was over 0.04 eV lower with no O–O or metal–metal bond. A wider search can still find lower ones. A sputtered or ALD film isn't made so, and its structure may differ.", "known_errors": "At 34 sites r²SCAN's search was repeated with twice the effort and another seed. Of their 60 forms, 49 kept their energy within 0.05 eV. Seven came out lower, by up to 0.4 eV (about 30% of r²SCAN's gap), and four higher, by up to 0.75. Forms in five compositions were relaxed again in cells eight times as large, in r²SCAN at the lower cutoff and with no new search. Some bare vacancies then gave their electrons to the band, and fell by 0.4 to 1.5 eV (30% of r²SCAN's gap or more), so the small cell can hold forms that a film wouldn't. They were all three neutral ones whose filled level lay within 0.3 eV of the conduction edge, three of 13 from there to 0.7, and seven of nine at +1 within 0.6, but none of 13 deeper forms. With electrons kept at the defect, 39 levels moved by 0.05 eV (root mean square; 4% of that gap), and 81 formation energies by 0.06, but 20 others, in which more than five atoms move over 0.5 Å, by 0.18 (15%). At the same structures, 16 r²SCAN levels differed in VASP by 0.04 eV, and 40 formation energies by 0.07 (root mean squares; 3 and 5% of the gap). From each method's conduction edge, 29 levels lay on average 0.57 eV higher in r²SCAN than in the RPA with G₀W₀'s edge, and 0.40 higher in HSE06 (19 and 14% of G₀W₀'s gap). DD-PBE0's and HISS's differed from the RPA's by 2 and 5% of it (root mean squares), though their gaps are 17% wider. Those tests were made before the hydroxyl was searched at −1. With about twice the starts its energy stayed within 0.05 eV at 17 of 24 sites, fell at six, by up to 0.3 eV (about 25% of r²SCAN's gap), and rose at one, by 0.4. A site then also starts from the whole cell's other minima, which lowered about one in eight, by a median of 0.3 eV and up to 1.2. Others may be missed by as much. In cells eight times as large, 20 forms with two electrons trapped beside one H were relaxed again too. Five of the nine whose filled level lay over r²SCAN's conduction edge or within 0.3 eV of it gave them to the band, but none of 11 deeper ones. With their electrons kept, their levels moved by 0.05 eV (root mean square; 3% of r²SCAN's gap). With the hydroxyl, 13 r²SCAN levels differed in VASP by 0.02 eV (2% of the gap), and 11 lay on average 0.57 eV over the RPA's, HSE06's 0.36 over, DD-PBE0's 0.04 under and HISS's 0.06 over (19, 12, 1 and 2% of G₀W₀'s gap). The correction for images puts its whole charge at the H, which by a model of two point charges lowers its level by about 0.02 eV.", "lab_check": "We found no measured thermodynamic level or formation energy of this defect in an amorphous film, so those and their trends with composition are unchecked. r²SCAN and HSE06 make H a shallow donor in crystalline ZnO, In₂O₃ and β-Ga₂O₃, as H or muonium is observed to be, while DD-PBE0 and HISS put its (+1/−1) level 0.3 eV under β-Ga₂O₃'s conduction edge. In dense amorphous InGaZnO₄ each method makes the lowest H⁺ stabler than the lowest H⁻ up to the conduction edge, in all eight cells, and in HSE06 no neutral atom was stable at any of 58 sites, as measured carriers and muons imply. A hydroxyl beside two trapped electrons, which was searched after that check, is stabler than the cell's lowest H⁺ at the edge in one of them in DD-PBE0 and HISS, and in none in r²SCAN or HSE06. With no bar set, H⁻'s filled level there (at the 50 or so sites where it stood out from the valence band) was on average 27% shallower in HSE06 than a measured state that grows with H but may be OH's, and 3 to 6% deeper in HISS and DD-PBE0. Five of hydrogen's harmonic wavenumbers in crystalline ZnO and In₂O₃ were 5.3% from measured ones in r²SCAN (root mean square, with the stretches' anharmonicity taken out), which just misses our bar of 5%. HSE06's gap of amorphous InGaZnO₄ is 21% under measured ones, and DD-PBE0's and HISS's are 8 to 9% over.", "cell": {"atoms": "In24 Ga24 Zn24 O96", "side_Å": 12.76, "film's_density_g/cm³": 5.88}, "site": "cell 4, site 88, an O that was chosen at random, apart from its cell's others", "cell's_gap_eV": {"r²SCAN": 1.55, "HSE06": 2.65, "DD-PBE0": 3.59, "HISS": 3.59, "HSE06, relaxed": 2.69}, "calculated_static_permittivity_in_the_correction": 12.8, "charges": [{"charge": "+1", "starting_structures": "58, of which 5 went to another place or bonding", "hydrogen_is": "a hydroxyl", "hydrogen": [{"nearest_O_Å": 0.978, "next_O_Å": 1.84, "between_those_O_Å": 2.64, "nearest_O's_metals": "Ga at 1.90 Å (4 O), Ga at 2.03 Å (5 O)", "Bader_charge_e": 0.62}], "from_the_chosen_site_Å": 2.02, "film's_change": {"furthest_move": "Ga by 0.51 Å", "move_over_0.5_Å": "1 Ga"}, "atoms_within_3.5_Å_xyz": "H 0.00 0.00 0.00; O 0.35 0.84 0.36; O -1.49 -0.55 -0.92; O 1.58 -1.16 -0.52; Ga 2.26 0.18 0.60; Ga -1.07 1.63 1.35; In -1.27 1.42 -1.81; Ga -2.92 -0.77 0.26; Ga -1.19 -2.18 -1.76; O -2.61 0.53 1.48; O -1.54 2.66 -0.08; Zn -0.66 -2.61 1.67; O 2.07 0.20 2.43; In 1.70 -1.00 -2.56; O 0.22 0.59 -3.25; O -0.69 -3.27 -0.32", "H's_wavenumbers_cm⁻¹": [3474, 1046, 832], "formation_energy_eV": {"r²SCAN": -0.62, "HSE06": -0.43, "DD-PBE0": -0.03, "HISS": 0.0, "HSE06, relaxed": -0.4}, "of_which_the_images'_correction_in_r²SCAN_eV": 0.11, "to_add_for_a_free_energy_eV": {"for its H, against 0.05 bar of H₂": {"100 °C": 0.45}}}, {"charge": "0", "searched_without": "any start from the hydroxyl beside trapped electrons, which with one electron may be a form too, and the lowest", "starting_structures": "2, of which 2 gave electrons to the conduction band", "no_form": "r²SCAN found none here, and the hybrids weren't tried."}, {"charge": "−1", "searched_as": "H⁻ on metal", "starting_structures": "45, of which 7 went to another place or bonding and 10 gave electrons to the conduction band", "hydrogen_is": "H on metal", "hydrogen": [{"nearest_O_Å": 2.39, "its_metals": "Zn at 1.54 Å (3 O)", "Bader_charge_e": -0.39}], "from_the_chosen_site_Å": 3.05, "film's_change": {"furthest_move": "Zn by 1.20 Å", "move_over_0.5_Å": "3 Zn and 1 O", "bonds_broken": "5 Zn–O", "bonds_made": "3 Zn–O"}, "atoms_within_3.5_Å_xyz": "H 0.00 0.00 0.00; Zn 0.57 -1.19 -0.79; O -0.67 -0.23 2.28; Ga -0.56 2.37 -0.34; O -2.26 1.34 -0.15; Ga -2.35 -0.04 -1.36; O 0.83 2.06 -1.56; O -1.03 0.19 -2.63; O 2.61 1.06 0.68; In 0.96 1.09 2.55; O -0.11 2.60 1.40; Ga 2.42 1.27 -1.13; O -2.44 -1.62 -0.47; O 2.14 -0.35 -2.06; Zn -2.27 0.81 1.77; O 2.17 -2.11 0.18; O -0.11 -2.44 -2.13", "H's_wavenumbers_cm⁻¹": [1844, 647, 572], "highest_filled_Kohn–Sham_level_with_over_8%_on_H,_where_near_or_over_the_valence_edge_eV": {"r²SCAN": -1.07, "HSE06": -1.97, "DD-PBE0": -2.89, "HISS": -2.82, "HSE06, relaxed": -2.05}, "formation_energy_eV": {"r²SCAN": 1.18, "HSE06": 1.05, "DD-PBE0": 0.63, "HISS": 0.59, "HSE06, relaxed": 1.02}, "of_which_the_images'_correction_in_r²SCAN_eV": 0.1, "to_add_for_a_free_energy_eV": {"for its H, against 0.05 bar of H₂": {"100 °C": 0.3}}}, {"charge": "−1", "searched_as": "a hydroxyl beside two trapped electrons", "starting_structures": "98, of which 40 gave electrons to the conduction band, 2 went to another place or bonding and 2 trapped their charge elsewhere in the film", "hydrogen_is": "a hydroxyl", "hydrogen": [{"nearest_O_Å": 0.971, "next_O_Å": 1.84, "between_those_O_Å": 2.72, "nearest_O's_metals": "Zn at 1.94 Å (5 O), In at 2.41 Å (5 O)", "Bader_charge_e": 0.56}], "trapped_electrons": {"of_the_highest_filled_level": "In with 3 O has 34% (and gains 0.89 e)"}, "from_the_chosen_site_Å": 2.64, "film's_change": {"furthest_move": "O by 1.43 Å", "move_over_0.5_Å": "1 O", "bonds_broken": "2 In–O"}, "atoms_within_3.5_Å_xyz": "H 0.00 0.00 0.00; O -0.94 -0.12 0.20; O 1.56 0.93 0.28; Zn -1.18 -1.92 -0.49; Ga 1.33 1.16 -1.52; In -0.32 0.95 2.26; O 1.09 -2.25 -0.04; O 1.05 -0.43 -2.42; O -0.28 1.97 -1.84; Ga -1.66 2.18 -0.58; In 2.50 -0.93 0.90; O 1.22 -0.50 2.61; O -1.23 2.56 1.15; Zn 1.95 2.67 1.07", "H's_wavenumbers_cm⁻¹": [3604, 924, 753], "trapped_electrons'_Kohn–Sham_level_eV": {"r²SCAN": -0.26, "HSE06": -0.78, "DD-PBE0": -1.6, "HISS": -1.25, "HSE06, relaxed": -0.87}, "formation_energy_eV": {"r²SCAN": 0.95, "HSE06": 0.68, "DD-PBE0": 0.29, "HISS": 0.4, "HSE06, relaxed": 0.65}, "of_which_the_images'_correction_in_r²SCAN_eV": 0.1, "to_add_for_a_free_energy_eV": {"for its H, against 0.05 bar of H₂": {"100 °C": 0.44}}, "relaxed_at_+1,_in_r²SCAN_at_the_lower_cutoff": {"over_the_form_given_at_+1_eV": 0.27, "film's_furthest_atom_from_its_first_place_Å": 0.28}}], "level_(+1/−1)_from_the_conduction_edge_eV": {"r²SCAN": 0.78, "HSE06": 0.55, "DD-PBE0": 0.16, "HISS": 0.2, "HSE06, relaxed": 0.52}, "that_level_with_each_form_at_−1_eV": {"searched as H⁻ on metal": {"r²SCAN": 0.9, "HSE06": 0.74, "DD-PBE0": 0.33, "HISS": 0.29, "HSE06, relaxed": 0.71}, "searched as a hydroxyl beside two trapped electrons": {"r²SCAN": 0.78, "HSE06": 0.55, "DD-PBE0": 0.16, "HISS": 0.2, "HSE06, relaxed": 0.52}}, "stable_charge_at_the_conduction_edge,_before_any_hop": {"r²SCAN": "+1", "HSE06": "+1", "DD-PBE0": "+1", "HISS": "+1", "HSE06, relaxed": "+1"}, "those_methods_agree_on_it": true, "notes": ["In the first form at −1, the film doesn't go back once the defect is undone, but in r²SCAN stays 0.42 eV over where it began.", "In the second form at −1, in r²SCAN, the highest filled level lies over the conduction edge or within 0.3 eV of it, so in a larger cell the band may take its electrons."], "note_on_the_runs": "A run of rough relaxations has up to four, with the time of all and the steps of the longest.", "run_times": ["rough r²SCAN relaxations of a search, in our DFT code, 32 runs (168 to 169 atoms): 49 to 486 s each on 8 vCPUs (AMD EPYC).", "relaxations with a learned potential, and not DFT, 2 runs (169 atoms): 7 to 8 s each on one shared H100.", "r²SCAN relaxation and single point, in our DFT code, 5 runs (168 to 169 atoms): 226 to 586 s each on 8 vCPUs (AMD EPYC, Intel Xeon).", "single points in HSE06, DD-PBE0, HISS, with the search for lower states, in our DFT code, 2 runs (169 atoms): 45 to 55 s each on one H100.", "HSE06 relaxation and single point, in our DFT code, 3 runs (168 to 169 atoms): 19 to 30 s each on one H200.", "r²SCAN force constants by finite differences, in our DFT code, 3 runs (169 atoms): 161 to 411 s each on 8 vCPUs (AMD EPYC).", "single points in HSE06, DD-PBE0, HISS, with the search for lower states, in our DFT code, 2 runs (168 to 169 atoms): 43 to 47 s each on one H200.", "the molecule H₂ in each method, in our DFT code (2 atoms): 149 s on 8 vCPUs (AMD EPYC).", "rough r²SCAN relaxations of a search, in our DFT code, 27 runs (168 to 169 atoms): 163 to 1,438 s each on 4 vCPUs (AMD EPYC, Intel Xeon).", "HSE06 relaxation and single point, in our DFT code (169 atoms): 26 s on one H100.", "single points in r²SCAN, HSE06, DD-PBE0, HISS, with the search for lower states, in our DFT code (168 atoms): 173 s on one H200.", "single points in HSE06, with the search for lower states, in our DFT code (168 atoms): 38 s on one H200."]}